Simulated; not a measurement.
{"title": "H₂O breaking the last Si–O back bond of (*O)SiF₃, with a second H₂O as the proton's relay, on α-cristobalite SiO₂(101) with 4.9 single silanols per nm² (after 2 HF)", "sort": "cleavage of the last back bond", "process": "chemical etching, by neutral molecules or atoms in a vacuum, with no ions, light or solvent", "equation": "(*O)SiF₃ + H₂O(g) + H₂O(g) → *OH + H₂O(g) + SiF₃(OH)(g)", "notation": "A star marks an atom that is bound to the rest of the solid, a dot a dangling bond, and (g) one molecule or atom in the gas.", "surface": "α-cristobalite SiO₂(101) with 4.9 single silanols per nm². On the reacting Si atom, F took the place of OH. The surface had already been through (*O)₃SiF + HF(g) → (*O)₂SiF₂ + *OH. Then came (*O)₂SiF₂ + HF(g) → (*O)SiF₃ + *OH. Each earlier step gave the lowest such product that a search found, whatever its barrier.", "molecules": ["H₂O, water"], "series": [{"series": "A molecule breaks one of a surface atom's bonds (the proton's relay: H₂O; the surface: α-cristobalite SiO₂(101) with 4.9 single silanols per nm²; the site: 1; the bond: to *O (a back bond); the atom's end groups: F₃; the atom's bonds to the solid: 1; the earlier steps: 2 × HF)", "what_changes": "the etchant", "here": "H₂O"}, {"series": "A molecule breaks one of a surface atom's bonds (the etchant: H₂O; the surface: α-cristobalite SiO₂(101) with 4.9 single silanols per nm²; the site: 1; the bond: to *O (a back bond); the atom's end groups: F₃; the atom's bonds to the solid: 1; the earlier steps: 2 × HF)", "what_changes": "the proton's relay", "here": "H₂O"}, {"series": "A molecule breaks one of a surface atom's bonds (the etchant: H₂O; the proton's relay: H₂O; the atom's end groups: F₃; the atom's bonds to the solid: 1; the earlier steps: 2 × HF; the kind of bond: one to the solid)", "what_changes": "the surface and its site", "here": "α-cristobalite SiO₂(101) with 4.9 single silanols per nm²; site 1; (*O)SiF₃; bond to *O (a back bond)"}, {"series": "A molecule breaks one of a surface atom's bonds (the etchant: H₂O; the proton's relay: H₂O; the surface: α-cristobalite SiO₂(101) with 4.9 single silanols per nm²; the site: 1; the atom's end groups at first: F; the kind of bond: one to the solid; the earlier steps' gas: HF)", "what_changes": "the number of earlier steps on that atom", "here": "2, (*O)SiF₃, bond to *O (a back bond)"}], "method": {"slab": "The slab was cut from the bulk crystal, with two sheets of tetrahedra. Its lowest layers are held at the bulk's places, and their cut bonds are capped with H. Its top was annealed with the learned potential PET-MAD-S 1.6, and r²SCAN+rVV10 then chose among several forms. For this record DFT relaxed all but the 40 held atoms of the slab's 115 (Si₃₂H₁₇O₆₃F₃), in a periodic cell of 12.86 by 12.86 Å at 99° (1.63 nm²) that is 25 Å high. The cell's sides and the held atoms' places were set beforehand, with our DFT code, another plane-wave PAW code.", "dft": "Plane-wave PAW DFT in VASP 6.6.1, with a cutoff of 500 eV, the Γ point alone, Gaussian smearing of 0.01 eV and a dipole correction. Each gas is one molecule in a box, at the same cutoff. The PAW datasets are VASP's F_GW_new, H_GW, O_GW_new and Si, whose projectors are applied in real space on slabs. Structures were converged on r²SCAN+rVV10's own forces, to 0.03 eV/Å unless a doubt says otherwise, by our optimiser, in which a learned potential only chooses the next point. Each energy is then a single point from a fresh start, with its total moment held at a whole number. Where a closed shell on a slab had orbitals that polarise easily, or a narrow gap, a start with opposed moments was tried too, and a triplet if that won, if the gap was narrow or, in r²SCAN+rVV10, if one atom had filled and empty levels close together. A molecule with a small gap was tried at other total moments. Other methods began from r²SCAN+rVV10's moments, and on a slab kept an open shell's total. The lowest state is given, and that search can miss a lower one. The values in HSE06-D3(BJ), rev-vdW-DF2 and RPBE are such single points on r²SCAN+rVV10's structures, and not those methods' own minima or saddles. RPBE has no dispersion term, so can put a state that dispersion binds, as it does a large adsorbed molecule, far too high. Short launches in RPBE start each run, seed its spins, and print the charges of r²SCAN+rVV10's orbitals, which they then hold still. Their energies and forces, of which VASP can warn, aren't used. HSE06's exact exchange is on VASP's coarser grid (PRECFOCK = Fast), which by an estimate puts about 1% of such cases off by 0.02 to 0.05 eV, or over 10% of a small value.", "search": "Paths were searched with the potential PET-MAD (PET-MAD-S 1.6, learned from r²SCAN without spin), with D3(BJ) added. From 1 choice of reacting atoms it relaxed 179 poses with the bonds half made, tried to climb from 27 of them to saddles, and drove the bonds from 16 other starts, and found 33 paths, repeats included. 7 of the lowest paths were then tried in DFT. The record gives one that runs downhill from the gas if there is one, and otherwise the lowest, preferring those without side reactions. Each saddle has a negative curvature in DFT, and was followed down on both sides. A lower path, or another reaction altogether, may exist. Any barrier between the gas and the path's start wasn't searched for in DFT. Beside those counts, a second search from 40 new starts, with another learned potential, offered DFT two further paths. The path that is given came from it. The lowest product was also sought by a second search, from new starts. Adsorbed forms were then sought again, by 234 relaxations on PET-MAD, this time also keeping those in which a proton passes to a base. DFT relaxed 1 of the new forms, which gave the adsorbed complex.", "clusters": "A value “on a cluster” is the slab's in HSE06-D3(BJ), plus the named method's less HSE06-D3(BJ)'s on H7F3O3Si2, which is cut from each structure around the reacting atoms, with H on its 3 cut bonds. A gas is its own cluster. Those runs are PySCF's, all-electron and scalar-relativistic (X2C), with density fitting and no counterpoise correction. The functionals are in x2c-TZVPPall with added diffuse functions, and the VV10 and rVV10 terms are evaluated on densities that were converged without them. CCSD(T) is on restricted Hartree–Fock orbitals in x2c-TZVPPall, with a frozen core, and without the empty natural orbitals that MP2 and HSE06 hardly fill. MP2 adds those orbitals and the step to x2c-QZVPPall with diffuse functions, without extrapolating. Whatever the cluster leaves out, such as most of a molecule's binding by dispersion, stays the hybrid's. As a test of the cut, the change from r²SCAN+rVV10 to HSE06-D3(BJ) in the reaction energy differs by 0.03 eV between cluster and slab, or 15% of that value. In six steps of deposition, ωB97M-V's values on a cluster lay a mean 0.07 eV (6%) from its values on the whole slab in our DFT code, mostly binding more, and 0.19 eV (25%) for one adsorption.", "zero_point_terms": "They are harmonic, from the vibrations of 12 atoms at and around the reacting bonds, with all the others held. DFT's are from central differences of 0.03 Å, which soften the turning of an X–H, so that a free H₂'s or HF's reads up to about 200i cm⁻¹. "}, "known_errors": ["Where 17 saddles from the same search were set against experiments, mostly for small molecules on silicon and metals, r²SCAN+rVV10's energy from the gas was off by 0.38 eV on average (70% of their mean size), and too low in 16. Against seven measured activation energies of eliminations from silanes, halodisilanes and germanes in the gas, r²SCAN+rVV10 with zero-point terms was off by 0.18 eV on average (8%), and missed our mark on the changes between like reactions (0.28 eV off, or about 100% of their mean size). On those molecules ωB97M-V (7%) and CCSD(T) (5%) met our marks. The highest step of one atom's removal didn't predict the measured activation energies of eight whole etches of Si and SiO₂, and missed our mark. Three of those, all by halogens or their atoms, had a stage for which no path to a stable product was found, and the other five were off by 0.8 eV on average (about 80%). These checks, and any counts of repeated searches, are from calculations in our DFT code, another code. The quickest 26 of 28 steps that were searched afresh in both codes had the same sort of outcome, though in one a search found only a part of the path. Their r²SCAN+rVV10 barriers and other energies differed by a mean 0.018 eV (under 2%), and by at most 0.05 eV but for two reaction energies (0.13 and 0.28 eV), whose searches probably found different products. The other 2 weren't compared.", "In a random 44 steps with a whole barrier, a harder search from another seed moved that by a mean 0.04 eV (3%), and lowered no highest saddle by over 0.05 eV, but in two it found only a barrier 0.3 or 0.5 eV (5 or 48%) higher. Of eight with a partial or stray path, it lowered one by 1.05 eV (75% of those barriers' mean). Of 11 with no barrier, it gave a saddle in one. ", "Energies are electronic ones, extrapolated to no smearing, with no zero-point, thermal or entropy terms and no spin–orbit coupling. They hold for this slab and coverage, and the slab's size wasn't varied for this case.", "A lower adsorbed form may still lie nearby. ", "A surface that earlier steps prepared may not be in its lowest form. "], "doubts": ["Some of these results are doubtful; see the notes after them."], "reacting_bonds": {"mechanism_searched": "The reacting Si atom gains OH, and the O atom from which it parts gains H. The proton goes by way of a second H₂O, which takes it and gives up one of its own.", "site_and_mechanism": "by a relay", "bonds_to_form": ["Si81–O116", "O119–H117", "O85–H120"], "bonds_to_break": ["O116–H117", "O119–H120", "Si81–O85"]}, "outcome": "Two saddles were found on the path. The step's largest rise is from the adsorbed complex to the products apart.", "values": [{"quantity": "barrier, for a later part of the step", "definition": "The energy of saddle 2 less that of the adsorbed complex. It's the path's largest rise from a minimum to a later saddle. The path itself starts 1.03 eV above the latter, and no barrier between those two was calculated. Each method takes its own largest such value, among the sound states that it calculated, so in CCSD(T) on a cluster, HSE06-D3(BJ), RPBE and ωB97M-V on a cluster it's from the adsorbed complex to saddle 1.", "eV": {"r²SCAN+rVV10": 1.07, "CCSD(T) on a cluster": 1.29, "HSE06-D3(BJ)": 1.17, "rev-vdW-DF2": 1.07, "RPBE": 1.24, "ωB97M-V on a cluster": 1.23}, "agreement": "The slab's 3 methods with dispersion span 0.10 eV, or 9% of r²SCAN+rVV10's value.", "zero_point_term_to_add_eV": {"r²SCAN+rVV10": -0.07}}, {"quantity": "saddle's energy from the gas, for a later part of the step", "definition": "The energy of saddle 2 less that of the reactants apart. It's negative where the saddle lies below the gas's level. Each method takes its own largest such value, among the sound states that it calculated, so in CCSD(T) on a cluster, HSE06-D3(BJ), RPBE and ωB97M-V on a cluster it's from the reactants apart to saddle 1.", "eV": {"r²SCAN+rVV10": -0.5, "CCSD(T) on a cluster": -0.02, "HSE06-D3(BJ)": -0.22, "rev-vdW-DF2": -0.33, "RPBE": 0.85, "ωB97M-V on a cluster": -0.2}, "agreement": "The slab's 3 methods with dispersion agree on the sign, and span 0.28 eV, or 56% of r²SCAN+rVV10's value. RPBE, without dispersion, has the opposite sign to r²SCAN+rVV10.", "zero_point_term_to_add_eV": {"r²SCAN+rVV10": 0.18}}, {"quantity": "reverse barrier, for a part of the step", "definition": "The energy of saddle 2 less that of the path's end. It's the largest such rise on the way back from the path's end. Each method takes its own largest such value, among the sound states that it calculated, so in CCSD(T) on a cluster, HSE06-D3(BJ), RPBE and ωB97M-V on a cluster it's from the path's end to saddle 1.", "eV": {"r²SCAN+rVV10": 0.57, "CCSD(T) on a cluster": 0.83, "HSE06-D3(BJ)": 0.72, "rev-vdW-DF2": 0.63, "RPBE": 1.28, "ωB97M-V on a cluster": 0.73}, "agreement": "The slab's 3 methods with dispersion span 0.15 eV, or 26% of r²SCAN+rVV10's value.", "zero_point_term_to_add_eV": {"r²SCAN+rVV10": -0.01}}, {"quantity": "largest rise", "definition": "Each method's own largest rise from one state to a later one, between the reactants and the products, among the states that it calculated. In r²SCAN+rVV10 it's from the adsorbed complex to the products apart.", "eV": {"r²SCAN+rVV10": 1.74, "CCSD(T) on a cluster": 1.56, "HSE06-D3(BJ)": 1.6, "rev-vdW-DF2": 1.53, "RPBE": 1.24, "ωB97M-V on a cluster": 1.65}, "agreement": "The slab's 3 methods with dispersion span 0.21 eV, or 12% of r²SCAN+rVV10's value.", "zero_point_term_to_add_eV": {"r²SCAN+rVV10": -0.2}}, {"quantity": "adsorption energy", "definition": "The energy of the adsorbed complex less that of the reactants apart. It's negative where the gas binds, before it reacts. Only places near the reacting sites were searched.", "eV": {"r²SCAN+rVV10": -1.57, "CCSD(T) on a cluster": -1.31, "HSE06-D3(BJ)": -1.39, "rev-vdW-DF2": -1.4, "RPBE": -0.4, "ωB97M-V on a cluster": -1.43}, "agreement": "The slab's 3 methods with dispersion agree on the sign, and span 0.18 eV, or 11% of r²SCAN+rVV10's value. RPBE, without dispersion, has the same sign as r²SCAN+rVV10.", "zero_point_term_to_add_eV": {"r²SCAN+rVV10": 0.25}}, {"quantity": "reaction energy", "definition": "The energy of the products apart less that of the reactants apart. It's negative where the step releases energy. The surface after was relaxed from this path's end, and may not be in its lowest form.", "eV": {"r²SCAN+rVV10": 0.17, "CCSD(T) on a cluster": 0.25, "HSE06-D3(BJ)": 0.22, "rev-vdW-DF2": 0.13, "RPBE": -0.14, "ωB97M-V on a cluster": 0.21}, "agreement": "The slab's 3 methods with dispersion agree on the sign, and span 0.09 eV, or 53% of r²SCAN+rVV10's value. RPBE, without dispersion, has the opposite sign to r²SCAN+rVV10.", "zero_point_term_to_add_eV": {"r²SCAN+rVV10": 0.05}}, {"quantity": "reaction energy before anything leaves", "definition": "The energy of the path's end less that of the reactants apart.", "eV": {"r²SCAN+rVV10": -1.07, "CCSD(T) on a cluster": -0.85, "HSE06-D3(BJ)": -0.94, "rev-vdW-DF2": -0.96, "RPBE": -0.43, "ωB97M-V on a cluster": -0.93}, "agreement": "The slab's 3 methods with dispersion agree on the sign, and span 0.13 eV, or 12% of r²SCAN+rVV10's value. RPBE, without dispersion, has the same sign as r²SCAN+rVV10.", "zero_point_term_to_add_eV": {"r²SCAN+rVV10": 0.19}}, {"quantity": "desorption energy of what leaves", "definition": "The energy of the products apart less that of the path's end. It includes the surface's relaxation afterwards, and no barrier to it was searched for.", "eV": {"r²SCAN+rVV10": 1.24, "CCSD(T) on a cluster": 1.1, "HSE06-D3(BJ)": 1.16, "rev-vdW-DF2": 1.09, "RPBE": 0.29, "ωB97M-V on a cluster": 1.14}, "agreement": "The slab's 3 methods with dispersion agree on the sign, and span 0.15 eV, or 12% of r²SCAN+rVV10's value. RPBE, without dispersion, has the same sign as r²SCAN+rVV10.", "zero_point_term_to_add_eV": {"r²SCAN+rVV10": -0.14}}], "notes": ["A separate search over sites and conformers found no product of this equation alone that lies more than 0.05 eV below this path's.", "No rate is given, since the barrier or the vibrations that were calculated don't support one."], "states": {"about": "All of these are r²SCAN+rVV10's, unless a key names another method. An atom's number is its place in the cell, and a bonded neighbour is any atom within about 1.3 times the sum of the covalent radii, which at a saddle can be a mere contact. Energies count from the surface before the step, with any arriving gas far away. An imaginary wavenumber is from DFT's curvature along a direction that the optimiser's model gave, so its size is roughly a lower limit. Stiff vibrations are the harmonic ones above 1300 cm⁻¹, of the atoms around the reacting bonds alone. A slab's gap and edges are those of the whole thin slab at its k-points, surface states and underside included, so they aren't the material's own. Where a molecule has no bound empty level, its LUMO is a state of its box. The dipole is the whole cell's, and is positive where its positive end is on top. Bader's charges are from VASP's smooth valence density, in basins that critic2 found, and in tests lay up to 0.23 e from those of our DFT code (about 6% of Si's, and 10% of H's). ", "in_order": [{"state": "the surface before the step", "is": "a minimum", "lengths_Å": {"Si81–O85": 1.59}, "bonded_neighbours_Å": {"Si81": "F111 1.57, F114 1.57, F112 1.57, O85 1.59", "O85": "Si81 1.59, Si61 1.62"}, "bader_charges_e": {"Si81": 3.28, "O85": -1.62}, "gap_eV": {"r²SCAN+rVV10": 6.63, "HSE06-D3(BJ)": 7.73}, "band_edges_from_the_vacuum_eV": {"r²SCAN+rVV10": {"highest_filled": -8.26, "lowest_empty": -1.62}, "HSE06-D3(BJ)": {"highest_filled": -9.2, "lowest_empty": -1.47}}, "dipole_e_Å": -0.17, "angles_deg": {"Si81–O85–Si61": 147}}, {"state": "the first arriving gas", "is": "a molecule of H₂O", "lengths_Å": {"O116–H117": 0.96}, "stiff_vibrations_per_cm": [1629, 3778, 3882], "bonded_neighbours_Å": {"O116": "H117 0.96, H118 0.96", "H117": "O116 0.96"}, "bader_charges_e": {"O116": -1.25, "H117": 0.62}, "homo_lumo_gap_eV": {"r²SCAN+rVV10": 7.19, "HSE06-D3(BJ)": 7.95}}, {"state": "the second arriving gas", "is": "a molecule of H₂O", "lengths_Å": {"O119–H120": 0.96}, "stiff_vibrations_per_cm": [1629, 3778, 3882], "bonded_neighbours_Å": {"O119": "H120 0.96, H121 0.96", "H120": "O119 0.96"}, "bader_charges_e": {"O119": -1.25, "H120": 0.62}, "homo_lumo_gap_eV": {"r²SCAN+rVV10": 7.19, "HSE06-D3(BJ)": 7.95}}, {"state": "the adsorbed complex", "is": "a minimum off the path, the lowest that was found with the gas whole, which may lie at another site", "energy_eV": -1.57, "lengths_Å": {"O119–H117": 3.18, "O116–H117": 1.02, "O119–H120": 0.97, "O116–Si81": 1.92, "H117–O78": 1.51}, "stiff_vibrations_per_cm": [1651, 1680, 2826, 3522, 3685, 3774], "bonded_neighbours_Å": {"O78": "H115 0.98, Si54 1.64", "Si81": "F114 1.60, F111 1.62, F112 1.64, O85 1.63, O116 1.92", "O116": "H118 0.97, H117 1.02, Si81 1.92", "H117": "O116 1.02", "O119": "H120 0.97, H121 0.98", "H120": "O119 0.97"}, "bader_charges_e": {"O78": -1.49, "Si81": 3.29, "O116": -1.39, "H117": 0.71, "O119": -1.34, "H120": 0.69, "sum over the atoms from the gas": 0.03}, "gap_eV": {"r²SCAN+rVV10": 6.59, "HSE06-D3(BJ)": 7.68}, "dipole_e_Å": -0.04}, {"state": "the path's start", "is": "a minimum", "energy_eV": -0.54, "lengths_Å": {"Si81–O116": 1.66, "O119–H117": 0.98, "O85–H120": 1.41, "O116–H117": 1.9, "O119–H120": 1.07, "Si81–O85": 1.82}}, {"state": "saddle 1", "is": "a saddle", "energy_eV": -0.53, "lengths_Å": {"Si81–O116": 1.65, "O119–H117": 0.97, "O85–H120": 1.23, "O116–H117": 2.03, "O119–H120": 1.19, "Si81–O85": 1.88}, "angles_deg": {"H117–O116–Si81": 107, "O85–Si81–O116": 91, "O116–H117–O119": 123, "H120–O119–H117": 101, "O119–H120–O85": 172, "Si81–O85–H120": 102}, "stiff_vibrations_per_cm": [1475, 1583, 1679, 3312, 3658, 3831], "bonded_neighbours_Å": {"Si81": "F114 1.61, F112 1.62, F111 1.66, O116 1.65, O85 1.88", "O85": "H120 1.23, Si61 1.64, Si81 1.88", "O116": "H118 0.96, Si81 1.65", "H117": "O119 0.97", "O119": "H117 0.97, H121 0.99, H120 1.19", "H120": "O119 1.19, O85 1.23"}, "bader_charges_e": {"Si81": 3.28, "O85": -1.54, "O116": -1.46, "H117": 0.7, "O119": -1.31, "H120": 0.65}, "gap_eV": {"r²SCAN+rVV10": 6.57, "HSE06-D3(BJ)": 7.59}, "dipole_e_Å": 0.24}, {"state": "intermediate 1", "is": "a minimum", "energy_eV": -0.54, "lengths_Å": {"Si81–O116": 1.64, "O119–H117": 0.97, "O85–H120": 1.09, "O116–H117": 2.12, "O119–H120": 1.36, "Si81–O85": 1.96}}, {"state": "saddle 2", "is": "a saddle", "energy_eV": -0.5, "lengths_Å": {"Si81–O116": 1.63, "O119–H117": 0.96, "O85–H120": 1.03, "O116–H117": 2.17, "O119–H120": 1.53, "Si81–O85": 2.35}, "angles_deg": {"H117–O116–Si81": 115, "O85–Si81–O116": 84, "O116–H117–O119": 124, "H120–O119–H117": 103, "O119–H120–O85": 171, "Si81–O85–H120": 100}, "stiff_vibrations_per_cm": [1349, 1605, 2654, 3652, 3801, 3833], "bonded_neighbours_Å": {"Si81": "F114 1.57, F112 1.58, F111 1.61, O116 1.63", "O85": "H120 1.03, Si61 1.63", "O116": "H118 0.96, Si81 1.63", "H117": "O119 0.96", "O119": "H117 0.96, H121 0.97", "H120": "O85 1.03"}, "bader_charges_e": {"Si81": 3.27, "O85": -1.51, "O116": -1.46, "H117": 0.67, "O119": -1.3, "H120": 0.68}, "gap_eV": {"r²SCAN+rVV10": 6.43, "HSE06-D3(BJ)": 7.36}, "dipole_e_Å": 0.47}, {"state": "the path's end", "is": "a minimum", "energy_eV": -1.07, "lengths_Å": {"Si81–O116": 1.59, "O119–H117": 0.98, "O85–H120": 0.98, "O116–H117": 3.38, "O119–H120": 1.75, "Si81–O85": 3.15}, "stiff_vibrations_per_cm": [1641, 3367, 3441, 3537, 3808], "bonded_neighbours_Å": {"Si81": "F111 1.57, F114 1.57, F112 1.59, O116 1.59", "O85": "H120 0.98, Si61 1.61", "O116": "H118 0.98, Si81 1.59", "H117": "O119 0.98", "O119": "H121 0.96, H117 0.98", "H120": "O85 0.98"}, "bader_charges_e": {"Si81": 3.27, "O85": -1.49, "O116": -1.49, "H117": 0.68, "O119": -1.31, "H120": 0.68}, "gap_eV": {"r²SCAN+rVV10": 6.62, "HSE06-D3(BJ)": 7.71}, "dipole_e_Å": -0.25}, {"state": "the surface after the step", "is": "a minimum", "lengths_Å": {"O85–H120": 0.97}, "stiff_vibrations_per_cm": [3667], "bonded_neighbours_Å": {"O85": "H120 0.97, Si61 1.61", "H120": "O85 0.97"}, "bader_charges_e": {"O85": -1.48, "H120": 0.69}, "gap_eV": {"r²SCAN+rVV10": 6.63, "HSE06-D3(BJ)": 7.7}, "band_edges_from_the_vacuum_eV": {"r²SCAN+rVV10": {"highest_filled": -8.16, "lowest_empty": -1.52}, "HSE06-D3(BJ)": {"highest_filled": -9.1, "lowest_empty": -1.39}}, "dipole_e_Å": -0.07}, {"state": "the first leaving gas", "is": "a molecule of H₂O", "lengths_Å": {"O119–H117": 0.96}, "stiff_vibrations_per_cm": [1631, 3776, 3879], "bonded_neighbours_Å": {"H117": "O119 0.96", "O119": "H117 0.96, H121 0.96"}, "bader_charges_e": {"H117": 0.62, "O119": -1.22}, "homo_lumo_gap_eV": {"r²SCAN+rVV10": 7.19, "HSE06-D3(BJ)": 7.95}}, {"state": "the second leaving gas", "is": "a molecule of SiHOF₃", "lengths_Å": {"Si81–O116": 1.6}, "stiff_vibrations_per_cm": [3877], "bonded_neighbours_Å": {"Si81": "F111 1.56, F112 1.57, F114 1.57, O116 1.60", "O116": "H118 0.96, Si81 1.60"}, "bader_charges_e": {"Si81": 3.28, "O116": -1.46}, "homo_lumo_gap_eV": {"r²SCAN+rVV10": 8.55, "HSE06-D3(BJ)": 9.34}}]}, "structures": {"about": "Positions in Å of the reacting groups and the atoms that hold them, with the vacuum along +z. The minima and saddles are r²SCAN+rVV10's. The slab is periodic in its plane, so two bonded atoms may be printed a cell apart.", "the path's start": "Si61 7.54 14.06 11.78; Si81 7.02 12.22 14.41; O85 6.76 13.41 13.05; F111 7.33 10.93 15.42; F112 8.61 12.26 14.05; F114 5.62 11.53 13.97; O116 6.67 13.35 15.58; H117 5.08 14.23 15.01; H118 6.75 12.98 16.46; O119 4.87 14.59 14.12; H120 5.72 14.21 13.58; H121 4.14 14.05 13.67", "saddle 1": "Si61 7.55 14.07 11.78; Si81 7.08 12.19 14.46; O85 6.77 13.42 13.07; F111 7.39 10.92 15.49; F112 8.63 12.18 14.00; F114 5.68 11.52 14.02; O116 6.80 13.36 15.60; H117 5.14 14.37 15.02; H118 6.89 13.02 16.49; O119 4.98 14.65 14.11; H120 5.87 14.10 13.54; H121 4.20 14.18 13.73", "saddle 2": "Si61 7.48 14.11 11.80; Si81 7.05 12.02 14.85; O85 6.66 13.49 13.07; F111 7.38 10.84 15.91; F112 8.47 12.06 14.15; F114 5.76 11.41 14.19; O116 6.76 13.32 15.77; H117 5.04 14.52 15.19; H118 6.89 13.17 16.71; O119 4.89 14.85 14.30; H120 5.93 14.09 13.48; H121 4.07 14.45 13.98", "the path's end": "Si61 7.44 14.14 11.80; Si81 7.27 12.15 15.70; O85 6.53 13.52 12.97; F111 7.79 11.39 16.98; F112 8.58 12.45 14.86; F114 6.39 11.13 14.88; O116 6.50 13.46 16.16; H117 3.96 14.08 14.01; H118 5.78 13.86 15.63; O119 4.62 14.57 14.55; H120 5.85 14.09 13.41; H121 4.30 15.48 14.59"}, "notes_on_the_results": {"doubts": ["The path's start lies 1.03 eV above the adsorbed complex. No path up to it was converged, so a higher saddle may lie there.", "At the path's start O116–H117 parted already. No saddle was located for that, and one may lie higher."]}, "run_times": ["search for the lowest product with the learned potential PET-MAD and D3(BJ), 4 runs (113 to 121 atoms): 426 to 752 s each on 16 vCPUs (AMD EPYC).", "relaxations with the learned potential PET-MAD and D3(BJ) (115 atoms): 637 s on 8 vCPUs (AMD EPYC).", "search for the step's paths with the learned potential PET-MAD and D3(BJ) (121 atoms): 5,882 s on 16 vCPUs (AMD EPYC).", "starts for a second search with the learned potential PET-MAD and D3(BJ) (121 atoms): 712 s on 8 vCPUs (AMD EPYC).", "searches for saddles and their ends with a learned potential, and not DFT (121 atoms): 205 s on one shared H100.", "single points on a second search's paths with the learned potential PET-MAD and D3(BJ) (121 atoms): 567 s on 4 vCPUs (AMD EPYC).", "first guesses at the step's saddles with the learned potential PET-MAD and D3(BJ) (118 atoms): 332 s on 16 vCPUs (AMD EPYC).", "relaxations with a learned potential, and not DFT (112 atoms): 9 s on one shared H100.", "checks of the proposed structures with the learned potential PET-MAD and D3(BJ) (118 atoms): 44 s on 8 vCPUs (AMD EPYC).", "search for adsorbed complexes with the learned potential PET-MAD and D3(BJ), 2 runs (121 atoms): 1,118 to 1,276 s each on 16 vCPUs (AMD EPYC).", "single points of a molecule or a capped cluster in HSE06-D3(BJ), ωB97M-V, r²SCAN+rVV10, in a triple-zeta basis, in PySCF, 9 runs (3 to 15 atoms): 11 to 93 s each on 8 vCPUs (AMD EPYC, Intel Xeon).", "CCSD(T) of a molecule or a capped cluster in a triple-zeta basis, with MP2 in a quadruple-zeta one, in PySCF, 5 runs (3 to 9 atoms): 6 to 97 s each on 8 vCPUs (AMD EPYC, Intel Xeon).", "CCSD(T) of a molecule or a capped cluster in a triple-zeta basis, with MP2 in a quadruple-zeta one, in PySCF, 4 runs (15 atoms): 308 to 414 s each on 16 vCPUs (AMD EPYC, Intel Xeon)."]}